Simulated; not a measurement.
{"formula": "LaCuIn", "space_group": "P-62m", "property": "phonon-limited electrical resistivity", "method": {"name": "Harmonic phonons and their coupling to the electrons by linear response in r²SCAN, without spin–orbit coupling, and then the Boltzmann equation, whose result our own script scales to the converged plasma energy", "program": "dft", "known_error": "In our tests it gave 0.35 to 1.6 times the measured resistivities of 37 compounds, and typically 0.85 times."}, "notes": ["The mesh of phonons stands for a supercell 13 Å wide. The electrons' smearing of 0.4 eV, with which the phonons were calculated, can hide a weak charge-density wave. For the sums over the Fermi surface, the phonons and their coupling were interpolated onto a much denser mesh.", "The resistivity that is given without an axis is the inverse of the conductivity's mean over directions, the mean free path is a mean too, and the plasma energy a root mean square.", "In our tests on 20 superconductors, λ in r²SCAN was typically 1.5 times the value inferred from experiment."], "caution": "Some of these results are doubtful; see the notes after them.", "structure": {"cell": {"a": 7.578, "c": 4.257}, "sites": [["La", "3f", 0.4182, 0, 0], ["Cu", "1a", 0, 0, 0], ["Cu", "2d", "1/3", "2/3", 0.5], ["In", "3g", 0.7598, 0, 0.5]], "relaxed_in": "r²SCAN", "starting_structure": "a calculated one from the Open Quantum Materials Database"}, "values": {"resistivity_300K_microohm_cm": 75, "resistivity_by_axis_300K_microohm_cm": {"a": 93, "c": 54}, "resistivity_rise_300K_percent_per_K": 0.34, "resistivity_77K_microohm_cm": 16, "resistivity_of_8nm_wire_along_best_of_three_axes_300K_microohm_cm": 64, "current_weighted_mean_free_path_300K_nm": 4.1, "drude_lifetime_300K_fs": 10, "electronic_thermal_conductivity_by_wiedemann_franz_300K_W_per_m_K": 9.8, "plasma_energy_eV": 2.6, "plasma_energy_by_axis_eV": {"a": 2.2, "c": 3.2}, "root_mean_square_fermi_speed_1e6_m_per_s": 0.34, "states_of_both_spins_at_fermi_level_per_eV_per_atom": 0.52, "electron_phonon_coupling_lambda": 0.37, "transport_electron_phonon_coupling": 0.4, "phonon_energy_below_which_half_of_the_transport_coupling_lies_meV": 9.8, "phonon_energy_below_which_half_of_the_resistivity_at_77K_lies_meV": 9.3}, "ground_state": {"method": "r²SCAN", "program": "dft", "energy_above_hull_meV_per_atom": 2, "magnetic_order": "none"}, "notes_on_the_results": {"notes": ["The density of states is averaged over much less than 0.1 eV, and a mean over that range differs from it.", "In μΩ cm, the resistivity is 1207 times the transport coupling, λ_tr, over the square of the plasma energy in eV, times 0.98 for how fully 300 K excites the phonons, and times 1.04 for the rest: the current favours the states that scatter least, and the bands change within kT of the Fermi level. The rise with temperature and the value at 77 K are by Ziman's formula, which at 77 K lay 10 to 80% above the full Boltzmann equation in our tests.", "The wire is a square one along c, the best of three directions at right angles, whose walls scatter every electron diffusely. Wires in other directions may differ: in our two tests on cubic metals, they gave up to 7% more in NiAl, and about twice as much in ReO₃.", "The mean free path isn't scaled to the converged plasma energy, and its convergence with the mesh for the Fermi surface wasn't checked. With an eighth of the points on the mesh for the Fermi surface, the resistivity comes out within 1%, and the wire's differs by under 1%. The full mesh's density of states is within 3% of the converged one. The phonons' own mesh wasn't refined. At q = (0, 0, 0.5) and q = (0.5, 0, 0.5) in the reciprocal axes of the cell that is given, where a distortion would double the primitive cell, the phonons are merely interpolated, so an instability there could be missed."]}, "run_times": {"this_property": ["r²SCAN single point, 2 runs (9 atoms): 7 s (54 k-points) and 14 s (588 k-points) on 4 vCPUs (AMD EPYC).", "r²SCAN relaxation (9 atoms, 225 k-points, 2 steps): 8 s on 4 vCPUs (AMD EPYC).", "r²SCAN DFPT electron–phonon coupling with its ground state, Boltzmann resistivity and Eliashberg equations (9 atoms, 324 k-points, 12-point q-mesh, 6,144-point fine k- and q-mesh): 8.1 min on 60 vCPUs (AMD EPYC).", "Together these used 8.1 vCPU-hours."]}}